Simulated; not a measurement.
{"formula": "KPbScBr6", "space_group": "P-31c", "property": "phonon spectrum", "method": {"name": "harmonic phonons by finite displacements in r²SCAN+rVV10", "program": "Our DFT code for the forces and phonopy 4.13 for the interpolation, with our own scripts for the force constants and sums", "known_error": "In our tests of r²SCAN, 11 of 136 crystals with a measured structure had an imaginary mode, and in 7 crystals whose lowest mode was at 20i to 73i cm⁻¹, VASP's lay within 9 cm⁻¹ of it."}, "notes": ["The force constants are from frozen waves at 4 distinct wavevectors, on a superlattice that is at least 14 Å across.", "The LO–TO splitting is from Born charges and ε∞ found by perturbation theory in our DFT code with r²SCAN.", "The optical frequencies at Γ are without the shift of the longitudinal modes.", "The zone's boundary is listed only where a wave doubles the cell.", "The dispersion's lines are in the reciprocal axes of the conventional cell, and run from Γ up to the wave that doubles the primitive cell. A point with * is interpolated, which is least sure for the lowest branches, and can make a real mode imaginary. At ζ = 0 the longitudinal modes have their shift for that direction.", "A negative frequency is an imaginary one.", "The vibrations are calculated without spin–orbit coupling, which can shift them with such heavy atoms.", "The remaining notes are on the crystal's structure and ground state.", "The gap of a halide in r²SCAN+rVV10 is typically 25 to 35% too narrow, by our tests.", "With spin–orbit coupling a gap in r²SCAN+rVV10 is usually too narrow, so it needn't be nearer the real one than the gap without."], "caution": "Some of these results are doubtful; see the notes after them.", "structure": {"cell": {"a": 7.404, "c": 13.211}, "sites": [["K", "2b", 0, 0, 0], ["Pb", "2c", "1/3", "2/3", 0.25], ["Sc", "2d", "2/3", "1/3", 0.25], ["Br", "12i", 0.0366, 0.3835, 0.6317]], "relaxed_in": "r²SCAN+rVV10", "starting_structure": "a calculated one from the Alexandria database"}, "values": {"has_imaginary_modes": true, "most_imaginary_frequency_cm-1": -21, "most_imaginary_at": "Γ", "highest_frequency_cm-1": 268, "optical_frequencies_at_gamma_cm-1": [-21, 27, 27, 28, 29, 29, 30, 44, 44, 52, 55, 60, 60, 65, 68, 68, 74, 78, 78, 89, 89, 97, 97, 100, 100, 105, 108, 108, 108, 112, 112, 113, 115, 115, 124, 131, 135, 135, 138, 138, 138, 146, 146, 167, 172, 227, 227, 230, 230, 235, 259], "highest_longitudinal_frequency_at_gamma_cm-1": 268, "frequencies_at_zone_boundary_cm-1": {"M": [-12, 2, 11, 20, 26, 30, 31, 37, 41, 41, 41, 49, 49, 50, 57, 60, 61, 63, 63, 78, 79, 80, 85, 89, 96, 98, 100, 100, 104, 106, 110, 111, 112, 116, 119, 121, 123, 128, 131, 134, 135, 137, 139, 140, 143, 150, 167, 174, 230, 235, 236, 241, 253, 258], "L": [10, 10, 17, 17, 20, 20, 35, 35, 40, 40, 44, 44, 56, 56, 58, 58, 62, 62, 68, 68, 81, 81, 84, 84, 97, 97, 101, 101, 106, 106, 110, 110, 116, 116, 121, 121, 125, 125, 127, 127, 138, 138, 142, 142, 146, 146, 171, 171, 232, 232, 236, 236, 258, 258], "A": [14, 14, 17, 17, 17, 17, 22, 22, 38, 38, 38, 38, 55, 55, 65, 65, 65, 65, 67, 67, 83, 83, 83, 83, 98, 98, 98, 98, 109, 109, 109, 109, 113, 113, 118, 118, 125, 125, 125, 125, 137, 137, 144, 144, 144, 144, 169, 169, 229, 229, 229, 229, 259, 259]}, "dispersion_cm-1": {"(ζ, 0, 0)": {"ζ = 0": [-21, 0, 0, 0, 27, 27, 28, 29, 29, 30, 44, 44, 52, 55, 60, 63, 65, 68, 68, 74, 78, 78, 89, 89, 97, 100, 100, 105, 108, 108, 108, 112, 112, 113, 115, 115, 122, 124, 131, 135, 135, 138, 138, 139, 146, 150, 167, 172, 227, 231, 231, 235, 259, 268], "ζ = 1/4*": [-12, 8, 16, 20, 26, 28, 28, 30, 35, 39, 40, 42, 53, 56, 57, 61, 64, 66, 67, 68, 81, 82, 85, 87, 99, 100, 101, 102, 103, 107, 108, 109, 112, 118, 119, 120, 123, 123, 130, 134, 137, 138, 139, 140, 146, 150, 169, 172, 228, 233, 235, 242, 250, 264], "ζ = 1/2": [-12, 2, 11, 20, 26, 30, 31, 37, 41, 41, 41, 49, 49, 50, 57, 60, 61, 63, 63, 78, 79, 80, 85, 89, 96, 98, 100, 100, 104, 106, 110, 111, 112, 116, 119, 121, 123, 128, 131, 134, 135, 137, 139, 140, 143, 150, 167, 174, 230, 235, 236, 241, 253, 258]}, "(ζ, ζ, 0)": {"ζ = 0": [-21, 0, 0, 0, 27, 27, 28, 29, 29, 30, 44, 44, 52, 55, 60, 63, 65, 68, 68, 74, 78, 78, 89, 89, 97, 100, 100, 105, 108, 108, 108, 112, 112, 113, 115, 115, 122, 124, 131, 135, 135, 138, 138, 139, 146, 150, 167, 172, 227, 231, 231, 235, 259, 268], "ζ = 1/3*": [12, 12, 22, 25, 25, 25, 35, 36, 36, 38, 41, 41, 53, 56, 56, 61, 61, 65, 67, 67, 80, 84, 84, 86, 95, 97, 97, 104, 107, 110, 113, 113, 115, 115, 119, 119, 119, 127, 127, 127, 137, 139, 139, 142, 146, 146, 171, 171, 239, 239, 240, 244, 244, 249], "ζ = 1/2": [-12, 2, 11, 20, 26, 30, 31, 37, 41, 41, 41, 49, 49, 50, 57, 60, 61, 63, 63, 78, 79, 80, 85, 89, 96, 98, 100, 100, 104, 106, 110, 111, 112, 116, 119, 121, 123, 128, 131, 134, 135, 137, 139, 140, 143, 150, 167, 174, 230, 235, 236, 241, 253, 258]}, "(0, 0, ζ)": {"ζ = 0": [-15, 0, 0, 0, 27, 27, 28, 29, 29, 30, 44, 44, 52, 55, 60, 60, 65, 68, 68, 74, 78, 78, 89, 89, 97, 97, 100, 100, 105, 108, 108, 112, 112, 113, 113, 115, 115, 131, 131, 135, 135, 138, 138, 138, 146, 146, 167, 172, 227, 227, 231, 231, 259, 260], "ζ = 1/4*": [-11, 9, 9, 12, 23, 23, 24, 28, 33, 33, 42, 42, 53, 56, 61, 61, 65, 67, 67, 71, 80, 80, 87, 87, 97, 97, 99, 99, 108, 108, 109, 110, 110, 113, 113, 119, 119, 125, 131, 131, 135, 138, 141, 141, 145, 145, 167, 171, 228, 228, 230, 230, 259, 260], "ζ = 1/2": [14, 14, 17, 17, 17, 17, 22, 22, 38, 38, 38, 38, 55, 55, 65, 65, 65, 65, 67, 67, 83, 83, 83, 83, 98, 98, 98, 98, 109, 109, 109, 109, 113, 113, 118, 118, 125, 125, 125, 125, 137, 137, 144, 144, 144, 144, 169, 169, 229, 229, 229, 229, 259, 259]}}, "density_of_states": {"bin_width_cm-1": 20, "percent_of_modes": [6, 12, 10, 9, 10, 17, 13, 7, 4, 0, 0, 6, 4, 1], "percent_imaginary": 0.8}, "mean_frequency_cm-1": null, "zero_point_energy_meV_per_atom": null, "vibrational_entropy_J_per_K_mol_atoms": null, "isochoric_heat_capacity_J_per_K_mol_atoms": null}, "ground_state": {"method": "r²SCAN+rVV10", "program": "our DFT code", "energy_above_hull_meV_per_atom": 29, "magnetic_order": "none"}, "notes_on_the_results": {"notes": ["There are imaginary modes at 2 of the 4 wavevectors that were calculated. The lowest calculated mode is 21i cm⁻¹ at Γ. It has 81% of its kinetic energy on Br and 11% on Pb. K moves furthest. So the crystal would probably distort at 0 K, unless zero-point motion prevents it. Heat can make such a structure stable, which harmonic phonons can't show.", "The sums over the modes don't count as values, since they need every mode to be real. With every imaginary mode, which is 0.8% of all, taken as a real one of the same size, the sums over the zone give a mean frequency of 104 cm⁻¹, a zero-point energy of 19.3 meV per atom, and at 298 K an entropy of 48.9 and a heat capacity of 24.3 J/(K·mol of atoms). The lowest gap in the spectrum runs from 151 to 167 cm⁻¹."]}, "run_times": {"this_property": ["Our DFT code, r²SCAN+rVV10 single point (18 atoms, 32 k-points): 41 s on 4 vCPUs (Intel Xeon).", "Our DFT code, r²SCAN+rVV10 single point, 47 runs: from 15 s (18 atoms, 32 k-points) to 61 s (36 atoms, 16 k-points) on 16 vCPUs, summing to 28 min.", "Our DFT code, r²SCAN DFPT permittivity and Born charges with their ground state (18 atoms, 18 k-points, further k-points of its own for the field's response): 21 s on 16 vCPUs (Intel Xeon).", "phonopy, phonon spectrum and thermal properties from given force constants (18 atoms): 4 s on 4 vCPUs (AMD EPYC).", "phonopy, phonon density of states from given force constants (18 atoms): 2 s on 4 vCPUs (AMD EPYC).", "phonopy, phonon dispersion from given force constants (18 atoms): 1 s on 4 vCPUs (AMD EPYC).", "Together these used 7.5 vCPU-hours."]}}